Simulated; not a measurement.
{"formula": "V2CAs", "space_group": "P6_3/mmc", "property": "sound speeds, the Debye temperature, and rough estimates of the thermal conductivity", "method": {"name": "Christoffel's equation for sound, starting from the crystal as relaxed in vdW-DF3-opt2", "program": "VASP 6.6.1", "run_in": "vdW-DF3-opt2", "by_quantity": ["Debye temperature, longitudinal speed of sound, transverse speed of sound: vdW-DF3-opt2, from the elastic constants"], "in_general": "The elastic constants, from strained cells in the ground state's own method, give the speeds and the Debye temperature. Cahill's model gives the conductivity of a glass, and Slack's formula a rough one for the crystal, with no scattering calculated and the anharmonicity guessed from Poisson's ratio. In our test on 51 measured crystals, with r²SCAN's elastic constants, Slack's was typically off by a factor of 2.6, either way. The ground state's own program gives the stresses. Our own scripts fit the elastic constants to them, and apply the published formulas."}, "structure": {"cell": {"a": 3.095, "c": 11.316}, "sites": [["V", "4f", "1/3", "2/3", 0.5914], ["C", "2a", 0, 0, 0], ["As", "2c", "1/3", "2/3", 0.25]], "relaxed_in": "vdW-DF3-opt2", "starting_structure": "a calculated one from the Materials Project"}, "values": {"longitudinal_sound_speed_of_a_polycrystal_in_km/s": 7.45, "shear_sound_speed_of_a_polycrystal_in_km/s": 4.26, "Debye_mean_of_the_sound_speeds_in_km/s": 4.69, "highest_sound_speed_in_any_direction_in_km/s": 7.93, "lowest_sound_speed_in_any_direction_in_km/s": 3.52, "acoustic_impedance_of_a_polycrystal_in_MRayl": 49.8, "Debye_temperature_from_the_elastic_constants_in_K": 615, "least_lattice_thermal_conductivity_at_300_K_by_Cahill's_model_in_W/(m_K)": 1.34, "lattice_thermal_conductivity_at_300_K_by_Slack's_formula_in_W/(m_K)": null}, "notes_on_the_results": {"notes": ["Sound, from the elastic constants by VASP's vdW-DF3-opt2: in a polycrystal 7.45 km/s lengthwise and 4.26 in shear, from a bulk modulus of 210 GPa, a shear modulus of 121 GPa and a density of 6.68 g/cm³. Its acoustic impedance is 49.8 MRayl.", "The three waves' speeds in km/s are 7.09, 5.07 and 4.04 along a; 6.99, 5.07 and 5.07 along c. Over all directions they range from 3.52 to 7.93.", "Debye temperature: 615 K, from a mean speed of 4.69 km/s, which is over the single crystal's directions and weights the slowest waves most.", "Cahill's model gives 1.34 W/(m K) at 300 K for the conductivity that its lattice would have as a glass, which is roughly the least that it could have.", "In vdW-DF3-opt2 it is a metal, whose electrons carry and scatter heat, so Slack's estimate is left out."]}, "run_times": {"this_calculation": ["The learned potential PET-OMat, finite-difference Hessian to precondition DFT's relaxation, 4 runs (8 atoms): 9 to 10 s each on 4 vCPUs (Intel Xeon), summing to 39 s.", "VASP, vdW-DF3-opt2 relaxation in a fixed cell for the elastic constants, 4 runs (8 atoms, 2,904 k-points): from 5.3 min (2 steps) to 48 min (3 steps) on 16 vCPUs, summing to 94 min.", "Together these used 25 vCPU-hours."]}}